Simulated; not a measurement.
{"material": "amorphous Ge₃₀Se₄₂Te₂₈", "nominal_atomic_percent": {"Ge": 30.0, "Se": 42.0, "Te": 28.0}, "how_its_cells_were_made": "A learned potential (a NEP) cooled 6 melts of about 100 atoms (starting temperature 1200 K) at 0.7 K/ps, under 0.3 GPa, and another, PET-MAD, annealed them. VASP, in r²SCAN+rVV10 without spin, then relaxed each glass's atoms and volume at 0 K. The melts were cooled under a load, which was chosen to bring six trial glasses near their measured densities. So fast a quench leaves more disorder than a real glass has, and the composition may really crystallise or unmix.", "cell": "Number 4 of 6. One cell's values scatter about the glass's.", "atoms_in_the_cell": {"Ge": 30, "Se": 42, "Te": 28}, "structure": {"method": "A learned potential's quench, last relaxed in r²SCAN+rVV10 by our DFT code.", "cubic_cell_side_angstrom": 14.68, "positions_angstrom": {"Ge": [[14.1, 5.18, 7.31], [6.51, 12.88, 10.76], [9.32, 0.35, 4.05], [14.25, 8.35, 8.89], [5.93, 3.58, 7.41], [1.12, 9.64, 3.05], [6.72, 8.72, 11.19], [14.21, 13.32, 7.4], [1.46, 6.5, 1.5], [2.39, 6.09, 8.76], [12.26, 6.75, 13.18], [11.77, 3.93, 1.46], [6.95, 12.34, 2.48], [13.1, 1.06, 4.38], [13.24, 10.16, 12.19], [9.03, 1.32, 0.02], [5.85, 14.04, 4.95], [0.17, 11.61, 0.41], [7.47, 10.11, 8.3], [9.93, 8.76, 13.17], [11.35, 3.23, 12.53], [10.37, 11.93, 10.01], [11.18, 3.83, 5.38], [3.74, 0.42, 11.58], [6.23, 3.42, 0.04], [4.28, 5.71, 0.65], [4.3, 0.05, 7.97], [6.79, 2.8, 12.37], [0.83, 10.39, 5.98], [7.98, 8.18, 5.29]], "Se": [[2.74, 14.15, 9.64], [7.57, 9.11, 13.37], [10.75, 7.33, 11.44], [13.27, 4.61, 13.01], [7.87, 12.72, 4.71], [3.51, 6.67, 2.7], [1.8, 8.18, 9.75], [5.04, 13.38, 12.59], [9.05, 11.72, 7.82], [12.99, 6.33, 9.07], [8.32, 8.21, 9.5], [9.85, 3.63, 14.41], [10.22, 3.15, 3.34], [6.67, 1.56, 5.44], [2.05, 10.2, 0.95], [1.3, 11.71, 7.88], [11.08, 10.86, 13.02], [4.81, 2.51, 11.05], [13.87, 8.77, 6.62], [13.02, 10.16, 9.82], [1.82, 0.79, 12.89], [14.48, 3.05, 8.31], [14.46, 7.7, 2.62], [8.2, 0.92, 12.46], [6.28, 9.48, 6.36], [7.26, 1.89, 1.52], [6.92, 6.35, 4.21], [5.63, 10.66, 9.89], [1.56, 5.97, 6.57], [8.38, 12.54, 0.66], [6.63, 5.77, 0.34], [12.08, 12.46, 6.77], [5.03, 13.75, 2.74], [3.95, 3.34, 0.62], [0.1, 11.89, 12.7], [11.98, 1.9, 6.56], [4.08, 13.12, 6.25], [14.17, 8.17, 13.07], [8.56, 12.3, 11.69], [14.28, 11.17, 4.06], [13.06, 5.27, 5.13], [2.69, 9.4, 4.83]], "Te": [[3.58, 2.18, 4.23], [1.0, 3.43, 4.06], [0.82, 13.77, 1.7], [0.57, 0.09, 5.58], [9.22, 1.32, 6.58], [12.26, 0.83, 12.7], [9.29, 4.83, 6.89], [7.91, 4.86, 11.15], [10.66, 14.07, 1.01], [6.78, 14.56, 8.79], [0.64, 3.99, 1.45], [1.45, 4.0, 10.07], [13.92, 14.33, 9.8], [8.76, 9.29, 3.06], [10.08, 7.49, 6.67], [11.2, 14.66, 9.84], [2.99, 14.67, 0.39], [4.95, 6.84, 11.45], [6.16, 9.87, 2.43], [5.04, 6.22, 8.56], [2.53, 6.85, 13.76], [11.61, 13.38, 4.35], [3.4, 2.47, 7.03], [12.84, 1.48, 0.85], [12.61, 11.16, 1.46], [10.75, 7.33, 0.54], [10.21, 3.64, 10.25], [4.99, 5.38, 5.58]]}}, "density": {"method": "The volume that VASP's r²SCAN+rVV10 gave after the learned potential's quench.", "known_error": "It was about 4% under the measured density in 32 chalcogenide glasses and films.", "g_per_cm3": 4.76}, "thermal_conductivity": {"method": "Calculated by the harmonic theory of Allen and Feldman, in r²SCAN+rVV10 without spin, by our plane-wave PAW DFT code. That relaxed the cell's atoms again at its volume, to 0.003 eV/Å, and found its force constants by perturbation theory, at 300 eV and Γ. They were interpolated to 4×4×4 wavevectors. The long-ranged forces of the Born charges are left out in this cell, where the filled and empty levels at that k-point, which may be a defect's, lie within 0.5 eV, and the levels there are smeared by 0.05 eV. A mode's diffusivity sums its couplings to the others by the heat flux, and we gave that sum's delta function a Gaussian's standard deviation of 0.35 meV, which is four spacings of the lower half of the modes. The modes have Bose–Einstein statistics, and the structure is frozen at every temperature. Anharmonicity, the long free paths of sound waves, any electrons' heat and a film's interfaces are left out.", "known_error": "It usually reads low, and it failed its check on changes. For about 35 chalcogenide glasses and films at room temperature, it gave a median of about 0.75 of the measured value, and 0.6 to 1.15 for eight in ten. Most bulk selenides read about 0.7, as did Ge₂Sb₂Te₅, the best-measured film, while one laboratory's films and two Te-rich glasses mostly read high. It followed the changes among bulk Ge–Ga–Se glasses, but among like tellurides it did worse than assuming none. Other temperatures are unchecked, and many such glasses soften or crystallise below 600 K.", "at_300_k_w_per_m_k": 0.126, "along_x_y_and_z_at_300_k_w_per_m_k": [0.117, 0.134, 0.128], "by_temperature_w_per_m_k": {"100 K": 0.117, "150 K": 0.122, "200 K": 0.124, "250 K": 0.126, "300 K": 0.126, "400 K": 0.127, "500 K": 0.127, "600 K": 0.127}}, "run_times": ["r²SCAN+rVV10 relaxation, perturbation theory and Allen–Feldman sums in our DFT code (100 atoms): 1,100 s on 16 vCPUs (AMD EPYC)."]}